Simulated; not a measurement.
{"formula": "TlAgF4", "space_group": "Cmmm", "property": "relaxed structure and formation energy", "method": {"name": "r²SCAN", "program": "our DFT code", "known_error": "On oxides and halides in our tests, it missed measured formation enthalpies by 0.07 eV per atom and volumes by 1% on average. Its competing phases and elements may have used any of our builds. Put on one zero, their energies agreed within 0.13 meV per atom in nine of ten, but about one magnetic run in fifty ended in another state."}, "notes": ["A learned potential took the relaxation's first steps, and DFT finished it. No distortion of lower symmetry was looked for, except any that an order of spins or orbitals brings, so the crystal may be unstable against one.", "The values with spin–orbit coupling rest on a further run, with no atom moved. All the others leave it out. In our tests on six compounds, our DFT code and VASP differed by 0.01 eV per atom on average in the coupling's effect on the formation energy.", "The hull is built from a list of measured and predicted phases of these elements, in the same method. Most of those were relaxed by a learned potential and then loosely by DFT, which in a few left the potential's cell as it was.", "In our tests the cohesive energies of 22 transition metals missed by 0.4 eV per atom on average, and a compound carries its elements' errors in proportion.", "Without spin–orbit coupling, which lowers free atoms of Tl, Pb, Bi and Po, the cohesive energy is too high.", "A label such as F1 counts that element's sites, in the structure's order.", "The formation energy is relative to hcp Tl, fcc Ag and F₂ molecules.", "r²SCAN puts Cu's and Ag's filled d levels too high, so such a compound's gap is typically 1 to 2 eV too narrow, and can close."], "caution": "Some of these results are doubtful; see the notes after them.", "structure": {"cell": {"a": 7.401, "b": 7.581, "c": 3.573}, "sites": [["Tl", "2a", 0, 0, 0], ["Ag", "2c", 0.5, 0, 0.5], ["F", "4g", 0.2834, 0, 0], ["F", "4j", 0, 0.1825, 0.5]], "relaxed_in": "r²SCAN", "before_relaxation": {"source": "a calculated one, made by putting other elements into a structure from the Materials Project or the Crystallography Open Database and relaxing it with the learned potential PET-OMat", "space_group": "Cmmm", "cell": {"a": 7.498, "b": 7.785, "c": 3.605}, "sites": [["Tl", "2a", 0, 0, 0], ["Ag", "2c", 0.5, 0, 0.5], ["F", "4g", 0.2869, 0, 0], ["F", "4j", 0, 0.1825, 0.5]]}}, "values": {"formation_energy_eV_per_atom": -1.702, "energy_above_hull_meV_per_atom": 44, "cohesive_energy_eV_per_atom": 3.11, "band_gap_eV": 0.21, "gap_is_direct": true, "least_direct_gap_eV": 0.21, "density_g_per_cm3": 6.43, "volume_Å3_per_atom": 16.71, "magnetic_order": "none", "formation_energy_with_spin_orbit_eV_per_atom": -1.679, "band_gap_with_spin_orbit_eV": 0.2, "least_direct_gap_with_spin_orbit_eV": 0.2, "dimensions_of_bonding": 3, "is_polar": false, "nearest_neighbours_Å": {"Tl–F": 2.1, "Ag–F": 2.4}, "neighbours": {"Tl": "6 F (2 at 2.10 and 4 at 2.26 Å) [TlF₆ octahedron, angles 75 to 105°]", "Ag": "6 F (4 at 2.40 and 2 at 2.41 Å) [AgF₆ octahedron, angles 84 to 96°]", "F1": "1 Tl at 2.10 Å and 2 Ag at 2.40 Å", "F2": "2 Tl at 2.26 Å and 1 Ag at 2.41 Å"}, "shortest_distances_of_other_pairs_Å": {"Tl–Tl": 3.57, "Ag–Ag": 3.57}, "lowest_mixture_of_other_formulas": [{"formula": "TlAg2F5", "space_group": "Pnma", "share_of_atoms": 0.667, "formation_energy_eV_per_atom": -1.617, "structure_is_from": "Alexandria"}, {"formula": "TlF3", "space_group": "Pnma", "share_of_atoms": 0.333, "formation_energy_eV_per_atom": -2.006, "structure_is_from": "the Materials Project"}], "energy_above_that_mixture_meV_per_atom": 44}, "notes_on_the_results": {"notes": ["With a gap as narrow as this crystal's, r²SCAN can put the wrong valley lowest, as it does in Ge.", "Through its 6 F, Tl shares edges with 2 Tl, and corners with 8 Ag. Through its 6 F, Ag shares edges with 2 Ag, and corners with 8 Tl.", "Another structure of this formula, one from Alexandria in space group Pnc2, lies 12 meV per atom below the crystal. That structure has a formation energy of −1.715 eV per atom and 15.4 Å³ per atom, and is listed with 12 atoms in its primitive cell. On its own mesh of k-points, that structure's gap is 0.1 eV in r²SCAN (a full calculation, which looks between those k-points, may find it up to 1 eV narrower, or closed).", "No lower state came from starting with parallel or opposed spins.", "The band gap is direct, at Γ. The valence bands are as high at the zone-boundary point k = (0, 1, 0), to within 0.01 eV. Here k is in the reciprocal axes of the conventional cell.", "Spin–orbit coupling changes the gap by at most a third, and on average narrows the direct gaps by under a third of the least one, so the bands are taken not to be inverted by it."]}, "run_times": {"relaxation_and_ground_state": ["The learned potential PET-MAD, first guess at the structure, which DFT may not use (6 atoms): 15 s on 4 vCPUs (Intel Xeon).", "Our DFT code, r²SCAN single point, 7 runs: from 3 s (6 atoms, 128 k-points, spin-polarised, light settings) to 15 s (12 atoms, 4×4×4 k-mesh, spin-polarised, light settings) on 4 vCPUs, summing to 54 s.", "Our DFT code, r²SCAN relaxation (6 atoms, 180 k-points, 6 steps): 18 s on 4 vCPUs (Intel Xeon).", "Our DFT code, r²SCAN single point with band energies, 2 runs (6 atoms, 216 k-points): 11 s (bands at 8 k-points) and 15 s (bands at 202 k-points) on 4 vCPUs (Intel Xeon).", "Our DFT code, r²SCAN+SOC single point with band energies (6 atoms, 128 k-points, bands at 12 k-points): 8 s on 4 vCPUs (AMD EPYC).", "Our DFT code, r²SCAN+SOC single point with band energies (6 atoms, 128 k-points, with a search for the band edges over many further k-points): 10 s on 16 vCPUs (Intel Xeon).", "Together these used 11 vCPU-minutes."]}}